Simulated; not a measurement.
{"formula": "MgInSn6", "space_group": "P4/mmm", "property": "optical response and colour of a metal", "method": {"name": "r²SCAN", "program": "dft", "known_error": "In our tests on 21 metals, its reflectance near 633 nm missed the measured one by 4 percentage points in the median, but by 19 to 28 in copper, TiN and AuAl₂, and in an earlier test by 38 in VN."}, "notes": ["The spectrum is that of independent particles, without local fields or spin–orbit coupling. The free electrons' damping isn't calculated, but taken as 0.1 eV. The transitions between bands are smeared by 0.1 eV, and their lifetimes, which would smooth peaks and dips, are left out.", "A reflectance is a flat surface's at normal incidence, and the colour is that of its mirror reflection in daylight. They and ε are means over polarisations. The film is free-standing and has that mean ε, and the sunlight is AM1.5G. The sphere is far smaller than the wavelength, and a value for a range is a mean over photon energy.", "The lowest plasmon is taken as the first energy at which ε₁ rises through zero with an ε₂ under 2, or under 5 if that zero is sharp. The strongest peak of energy loss can lie far higher. Over 8 eV ε₁ often grazes zero, so the plasmon can be many eV wide, and another zero could have counted. Its energy hasn't been tested against measurement.", "The remaining notes are on the crystal's structure and ground state.", "r²SCAN puts grey tin, the reference for Sn, about 0.1 eV per atom too far below white tin, the metal (against the real difference in Mehl et al., arXiv:2010.07168). So a metal's formation energy can be about 0.1 eV too high for each Sn atom, as our fit to measured intermetallics also finds, with a wide scatter. That changes its energy above the hull only where elemental Sn is a competing phase."], "structure": {"cell": {"a": 4.548, "c": 10.174}, "sites": [["Mg", "1a", 0, 0, 0], ["In", "1b", 0, 0, 0.5], ["Sn", "1c", 0.5, 0.5, 0], ["Sn", "1d", 0.5, 0.5, 0.5], ["Sn", "4i", 0, 0.5, 0.2393]], "relaxed_in": "r²SCAN", "starting_structure": "a calculated one from the Alexandria database"}, "values": {"unscreened_plasma_energy_of_free_electrons_eV": 7.81, "least_unscreened_plasma_energy_over_polarisations_eV": 7.69, "polarisation_of_plasmon_and_onset": "none, as they are those of the mean ε", "lowest_plasmon_eV": 12.95, "interband_onset_eV": null, "reflectance_percent": {"450 nm": 86, "550 nm": 86, "633 nm": 86, "650 nm": 86}, "permittivity_at_633_nm": {"ε1": -42, "ε2": 26}, "interband_ε2": {"0.5 eV": 211, "0.75 eV": 124, "1 eV": 78, "1.25 eV": 48, "1.5 eV": 43, "2 eV": 24, "3 eV": 8.1, "5 eV": 1.6}, "plasmonic_quality_−ε1/ε2_at_633_nm": 1.6, "colour_CIELAB": {"L*": 94, "a*": 0, "b*": 0, "C*": 0}, "sunlight_absorbed_by_an_opaque_piece_percent": 13, "daylight_through_a_10_nm_film_percent": 11, "width_of_hyperbolic_range_eV": 0.0, "absorption_of_a_small_sphere_in_water_um2_per_um3": {"400 to 700 nm": 4.5, "700 to 1350 nm": 1.2}, "mean_interband_ε2_from_800_to_2500_nm": 91}, "ground_state": {"method": "r²SCAN", "program": "dft", "energy_above_hull_meV_per_atom": 183, "magnetic_order": "none"}, "notes_on_the_results": {"notes": ["The free electrons' plasma energy is 7.81 eV (7.7 across c and 8.0 along c). With the transitions between bands, the lowest plasmon lies at 12.95 eV, where the mean ε₁ rises through zero and ε₂, with the free electrons' part, is 0.14.", "The mean ε₂ of the transitions between bands is already over 1 at 0.3 eV, the lowest energy that is looked at, so no onset is given. A clear window, in which it stays under 1 just above the plasmon, is looked for only where the plasmon lies under 5 eV.", "The absorption of a small sphere of it in water has no strong, clear peak between 0.5 and 5 eV, but rises to 53 μm² per μm³ by 5 eV. The sphere's plasmon needs ε₁ near −3.5 and a small ε₂."]}, "run_times": {"this_property": ["r²SCAN single point with independent-particle optics (8 atoms, 294 k-points, 147-point k-mesh for the optics, 115 bands, k·p interpolation between the k-points): 2.1 min on 4 vCPUs (AMD EPYC)."]}}